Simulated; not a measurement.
{"formula": "YbMgAu", "space_group": "Pnma", "property": "optical response and colour of a metal", "method": {"name": "r²SCAN", "program": "dft", "known_error": "In our tests on 21 metals, its reflectance near 633 nm missed the measured one by 4 percentage points in the median, but by 19 to 28 in copper, TiN and AuAl₂, and in an earlier test by 38 in VN."}, "notes": ["The spectrum is that of independent particles, without local fields or spin–orbit coupling. The free electrons' damping isn't calculated, but taken as 0.1 eV. The transitions between bands are smeared by 0.1 eV, and their lifetimes, which would smooth peaks and dips, are left out.", "A reflectance is a flat surface's at normal incidence, and the colour is that of its mirror reflection in daylight. They and ε are means over polarisations. The film is free-standing and has that mean ε, and the sunlight is AM1.5G. The sphere is far smaller than the wavelength, and a value for a range is a mean over photon energy. The dip is the lowest clear local minimum from 390 to 750 nm, and its place is only rough.", "r²SCAN puts the filled d bands of Au too high, so any transitions from them begin too low, in a true metal by some tenths of an eV. Correlation, which makes the electrons of a narrow f band heavier, is left out, so the real plasma energies are probably lower. r²SCAN misplaces the f levels of Yb, so the transitions from or to them are unreliable.", "The lowest plasmon is taken as the first energy at which ε₁ rises through zero with an ε₂ under 2, or under 5 if that zero is sharp. The strongest peak of energy loss can lie far higher.", "The remaining notes are on the crystal's structure and ground state.", "r²SCAN binds trivalent Yb too weakly, by about 0.6 eV for each Yb atom beyond its usual error, and divalent YbCl₂ by 0.4, in our tests against measurement. It also puts Yb's filled 4f levels too high, which narrows the gap of a compound of divalent Yb or closes it."], "caution": "The crystal's structure or ground state is in some doubt; see the notes after the results.", "structure": {"cell": {"a": 7.271, "b": 4.344, "c": 8.634}, "sites": [["Yb", "4c", 0.0379, 0.25, 0.1744], ["Mg", "4c", 0.1369, 0.25, 0.5597], ["Au", "4c", 0.2591, 0.25, 0.8713]], "relaxed_in": "r²SCAN", "starting_structure": "a measured one from the Crystallography Open Database"}, "values": {"unscreened_plasma_energy_of_free_electrons_eV": 3.56, "least_unscreened_plasma_energy_over_polarisations_eV": 2.94, "polarisation_of_plasmon_and_onset": "along b", "lowest_plasmon_eV": 4.52, "interband_onset_eV": null, "width_of_clear_window_above_plasmon_eV": 0.0, "reflectance_percent": {"450 nm": 67, "550 nm": 69, "633 nm": 66, "650 nm": 68}, "permittivity_at_633_nm": {"ε1": -10, "ε2": 15}, "dip_in_reflectance": {"wavelength_nm": 610, "reflectance_percent": 64}, "interband_ε2": {"0.5 eV": 97, "0.75 eV": 69, "1 eV": 41, "1.25 eV": 28, "1.5 eV": 25, "2 eV": 15, "3 eV": 5.8, "5 eV": 2.9}, "plasmonic_quality_−ε1/ε2_at_633_nm": 0.68, "colour_CIELAB": {"L*": 86, "a*": -3, "b*": 0, "C*": 3}, "sunlight_absorbed_by_an_opaque_piece_percent": 30, "daylight_through_a_10_nm_film_percent": 26, "width_of_hyperbolic_range_eV": 0.0, "absorption_of_a_small_sphere_in_water_um2_per_um3": {"400 to 700 nm": 21, "700 to 1350 nm": 4.3}, "mean_interband_ε2_from_800_to_2500_nm": 50}, "ground_state": {"method": "r²SCAN", "program": "dft", "energy_above_hull_meV_per_atom": 0, "magnetic_order": "none"}, "notes_on_the_results": {"notes": ["The free electrons' plasma energy is 3.56 eV (3.5 along a, 4.1 along b and 2.9 along c). The plasmon is given for light polarised along b, where the crystal conducts best. With the transitions between bands, the lowest plasmon lies at 4.52 eV, where that polarisation's ε₁ rises through zero and ε₂, with the free electrons' part, is 1.8. By axis, the lowest plasmons are: none under 8 eV (a zero at 4.68 eV is too damped) along a, 4.52 eV along b and 4.72 eV (a zero at 0.48 eV is too damped) along c.", "Up to 8 eV, the mean ε₂ of the transitions between bands has a local peak of 4.8 at 5.9 eV. For light polarised along b, the ε₂ of the transitions between bands is already over 1 at 0.3 eV, the lowest energy that is looked at, so no onset is given. It is over 1 at the plasmon, so no clear window, in which it would stay under 1, opens there.", "At 633 nm, by axis, ε is −14 + 13i along a, −7.7 + 14i along b and −9.9 + 19i along c. Depending on the polarisation, it reflects 72% along a, 61% along b and 65% along c, a contrast of 11 points.", "Between 0.5 and 5 eV, a small sphere of it in water absorbs with its most prominent peak at 4.12 eV, where its cross-section for each volume is 151 μm² per μm³ and ε is −2.8 + 2.0i for the polarisation that absorbs most. The sphere's plasmon needs ε₁ near −3.5 and a small ε₂.", "From 4.53 eV to 4.71 eV, ε₁ is negative for one polarisation and positive for another, and that is the widest of several such stretches. But to count as hyperbolic it has to be larger in size than ε₂ in both, and no such range is 0.05 eV wide. Within that stretch it comes nearest at 4.62 eV, where ε is −0.21 + 2.3i along a, 0.50 + 1.9i along b and −0.44 + 1.8i along c.", "The remaining notes are on the crystal's structure and ground state.", "Learned potentials relaxed some other structures of this formula and put them higher, and DFT didn't calculate them, so one may still be lower.", "Spin–orbit coupling takes the ground state's density of states at the Fermi level from 0.74 to 1.41 per eV per atom. So large a change may come from a sharp peak, and is then unreliable."]}, "run_times": {"this_property": ["r²SCAN single point with independent-particle optics (12 atoms, 224 k-points, 97 empty bands): 68 min on 4 vCPUs (AMD EPYC)."]}}